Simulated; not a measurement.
{"formula": "RuPdSb6", "space_group": "C2/m", "property": "orbital make-up of the electronic states", "method": {"name": "r²SCAN+rVV10, with Löwdin's projections of the states", "program": "our DFT code", "known_error": "In our tests on 61 crystals, our DFT code and VASP agreed within 0.05 eV on a centre and 1 point on a share nine times in ten, but another choice of orbitals often changes a share by 10 to 60% of itself, and typically moves a centre by 0.1 eV, or by 0.3 for an early metal's d and 0.7 for a metal's p."}, "notes": ["Our DFT code projects the states on free atoms' orbitals, made orthogonal by Löwdin's method, and our own script averages over energy, so counts and shares are approximate.", "A shell's centre is the mean energy of the middle 80% of its filled states, over all its element's atoms, and its marks are the means around their 10% and 90% points. Its count includes its share of the bonds, so a formally empty shell has one too.", "Energies are from the Fermi level, and states are counted down to −12 eV, or −17 for Sb 5s and Sb 5p. A shell may have gaps between its marks, so its centre is a mean and needn't be a level. Weight in a distant band can pull a mark far out, and the centre too.", "Densities of states are of both spins, and are converged to about 5%, except beside narrow peaks and in dips. Those at the Fermi level are averaged over about 0.1 eV, so beside a steep edge they take in its tail.", "The rest of the states lies in shells that aren't named, such as most elements' outer s, or in no orbital, as between the atoms. Most metals' empty p shells aren't projected on, so their neighbours' counts and shares take in part of that weight.", "These states are calculated without spin–orbit coupling, which would split Sb 5p."], "caution": "The crystal's structure or ground state is in some doubt; see the notes after the results.", "structure": {"cell": {"a": 13.205, "b": 9.329, "c": 9.325, "beta": 135.01}, "sites": [["Ru", "4e", 0.25, 0.25, 0], ["Pd", "4f", 0.25, 0.25, 0.5], ["Sb", "4i", 0.1519, 0, 0.3044], ["Sb", "4i", 0.168, 0, 0.0129], ["Sb", "8j", 0.0045, 0.3459, 0.8452], ["Sb", "8j", 0.1535, 0.1594, 0.6578]], "relaxed_in": "r²SCAN+rVV10", "starting_structure": "a calculated one from the Alexandria database"}, "values": {"filled_shells": {"Ru 4d": {"electrons_per_atom": 7.6, "centre_eV": -2.36, "lower_mark_eV": -4.9, "upper_mark_eV": -1.0}, "Pd 4d": {"electrons_per_atom": 9.2, "centre_eV": -4.19, "lower_mark_eV": -5.6, "upper_mark_eV": -2.8}, "Sb 5s": {"electrons_per_atom": 1.7, "centre_eV": -9.47, "lower_mark_eV": -11.7, "upper_mark_eV": -5.0}, "Sb 5p": {"electrons_per_atom": 3.2, "centre_eV": -3.2, "lower_mark_eV": -7.1, "upper_mark_eV": -1.0}}, "states_at_the_fermi_level_per_eV_per_atom": 0.014, "mean_states_per_eV_per_atom_in_ranges_from_the_fermi_level": {"−1.5 to 0 eV": 0.56, "−0.3 to 0 eV": 0.02, "0 to 0.3 eV": 0.037, "0 to 1.5 eV": 0.37}, "shares_at_the_fermi_level_percent": {"Sb 5p": 49, "Sb 5s": 18, "Pd 4d": 15, "Ru 4d": 12, "the rest": 6}, "states_at_the_fermi_level_per_eV_per_atom_of_its_element": {"Ru 4d": 0.014, "Pd 4d": 0.017, "Sb 5s": 0.003, "Sb 5p": 0.009}}, "ground_state": {"method": "r²SCAN+rVV10", "program": "our DFT code", "energy_above_hull_meV_per_atom": 0, "magnetic_order": "none"}, "notes_on_the_results": {"notes": ["Within 1.5 eV of the Fermi level the density of states, per eV and atom and averaged over about 0.1 eV, is highest (0.95) at −1.25 eV. Within 1.5 eV of the Fermi level it is lowest (0.011) at −0.05 eV.", "The remaining notes are on the crystal's structure and ground state.", "The ground state's bands, in r²SCAN+rVV10, touch or overlap only slightly, and that functional can close a real gap."]}, "run_times": {"this_property": ["Our DFT code, r²SCAN+rVV10 single point with density of states (16 atoms, 6×6×6 k-mesh, 10×10×10 k-mesh for the density of states): 1.7 min on 16 vCPUs (AMD EPYC)."]}}